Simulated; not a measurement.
{"material": "amorphous In₆₃Sn₂₀Ga₁₇ oxide", "family": "amorphous oxide semiconductors", "design": {"base": "In", "second": "Sn", "second_percent": 20, "third": "Ga", "third_percent": 17, "fourth": null, "fourth_percent": 0}, "nominal_atomic_percent": {"Ga": 6.54, "In": 24.23, "O": 61.54, "Sn": 7.69}, "method": "One cell of this glass, which learned potentials quenched from the melt and DFT then relaxed. One cell's values scatter about the glass's. Springs kept the hot anions from pairing. So fast a quench leaves more disorder than a real glass has, and the composition may really crystallise or unmix. VASP then calculated the cells in r²SCAN+rVV10 at one k-point, without spin. A cell counts as relaxed if no force is over 0.15 eV/Å. A learned potential proposes how the ions follow a strain or a field, and directions in which it slides are pinned. That can leave one cell's modulus a fifth too high. The moduli are Voigt's averages, an upper bound. Neighbours are counted within 1.32 times the cation's usual distance to its three nearest anions, and their means are over the cations. The mean bond length averages each kind of bond's median. The formation energy is from the elements' crystals and molecules, whose runs had their own cutoff and k-meshes, with no correction. The electrons' responses are plain r²SCAN's. ε∞ is from our DFT code, by perturbation theory on a 3×3×3 mesh, with the cells as VASP had relaxed them. The ions' part of κ is VASP's, with Born charges from a finite field at one k-point. The spectrum is VASP's, of independent electrons on a 3×3×3 mesh, with the empty bands raised by HSE06's shift. Tauc's line is fitted where α is 30,000 to 200,000 per cm, and no gap is given where it ends well below the cells' lowest transitions. The index is at 633 nm, from our DFT code's ε∞, with that spectrum's dispersion.", "check_against_measurements": {"summary": "Against measurements on dense films and bulk glasses of oxides and oxynitrides, this method's mean error, and its root-mean-square error in a change, were: density 1% low and 5% (45 cases); Young's modulus 18% low and 21% (29 cases); index 1% high and 3% (34 cases); dielectric constant κ 3% low and 37% (76 cases); Tauc gap 13% low and 23% (31 cases, and 1 with no value). Over amorphous materials of all sorts, they were 1% high and 2% for 50 bond lengths, and 1% high and 13% for 53 coordination numbers. No formation energy or thermal conductivity was compared. Those cases had ε∞ from VASP's finite field at one k-point, so the index and κ with our DFT code's ε∞ haven't been compared with measurements.", "properties": {"density": {"bar": "met", "least_change_taken_as_resolved": "12%"}, "Young's modulus": {"bar": "missed, with an error in a change of 21% (23% among films), against a bar of 11% and 64% for predicting no change", "least_change_taken_as_resolved": "26%"}, "refractive index": {"bar": "missed, with an error in a change of 4.1% among films, against a bar of 3.5% and 19% for predicting no change", "least_change_taken_as_resolved": "7%"}, "dielectric constant κ": {"bar": "missed, with an error in a change of 37% (45% among films), against a bar of 15% and 90% for predicting no change", "least_change_taken_as_resolved": "57%"}, "mean bond length": {"bar": "missed, with an error in a change of 2.7% among films, against a bar of 2% and 22% for predicting no change", "least_change_taken_as_resolved": "4%"}, "mean coordination number": {"bar": "missed, with an error in a change of 13% (15% among films), against a bar of 10% and 69% for predicting no change", "least_change_taken_as_resolved": "17%"}}}, "atoms_in_the_cell": {"Ga": 6, "In": 24, "O": 61, "Sn": 8}, "density_g_per_cm3": 6.803, "youngs_modulus_gpa": 132.09, "mean_coordination": 5.868, "mean_bond_length_angstrom": 2.128, "formation_energy_ev_per_atom": -1.83, "static_dielectric_constant": 19.203, "refractive_index": 2.169, "bulk_modulus_gpa": 122.842, "shear_modulus_gpa": 50.004, "electronic_dielectric_constant": 4.436, "hse06_gap_between_levels_at_gamma_ev": 2.166, "failures": [], "structure_from_the_learned_potential": {"cubic_cell_side_angstrom": 10.795, "positions_angstrom": {"Ga": [[10.632, 2.841, 2.04], [7.398, 5.025, 5.95], [0.32, 5.838, 9.693], [9.445, 6.696, 0.838], [3.587, 2.757, 1.606], [7.64, 4.977, 9.346]], "In": [[9.887, 3.8, 7.254], [6.574, 8.487, 10.503], [1.626, 2.734, 4.481], [4.681, 4.043, 4.27], [5.04, 5.685, 7.901], [6.878, 2.3, 7.187], [3.471, 0.191, 10.504], [5.569, 2.677, 10.028], [4.162, 0.725, 4.825], [1.02, 0.397, 7.293], [7.468, 3.892, 2.116], [4.939, 5.682, 0.667], [9.391, 1.424, 4.775], [10.492, 9.155, 10.06], [1.236, 0.003, 1.681], [2.765, 8.096, 9.382], [1.96, 5.722, 6.864], [5.57, 10.454, 8.238], [3.294, 8.777, 6.257], [3.387, 2.647, 7.293], [6.883, 9.634, 4.915], [10.059, 5.185, 3.923], [9.541, 7.11, 6.717], [1.994, 5.864, 1.755]], "O": [[3.293, 4.538, 8.084], [8.165, 3.322, 5.914], [8.198, 0.382, 3.396], [10.256, 10.617, 6.063], [3.258, 6.738, 0.133], [7.814, 2.054, 0.962], [8.513, 5.853, 2.139], [2.795, 4.242, 5.428], [3.452, 2.216, 3.444], [9.926, 10.757, 0.658], [9.207, 3.331, 3.19], [0.392, 1.412, 3.123], [10.509, 2.578, 0.218], [1.073, 4.785, 0.276], [1.486, 7.643, 5.713], [5.066, 10.047, 6.243], [4.358, 1.29, 8.824], [6.209, 6.473, 9.586], [8.26, 5.587, 7.531], [5.475, 10.536, 3.48], [0.102, 9.443, 2.807], [9.948, 8.539, 8.177], [5.617, 5.225, 5.885], [10.79, 2.551, 5.841], [1.23, 6.887, 8.497], [3.748, 7.234, 7.532], [5.076, 2.316, 6.011], [10.67, 5.459, 6.014], [1.784, 1.86, 8.577], [8.289, 6.101, 4.763], [8.671, 3.215, 8.88], [5.732, 7.61, 1.581], [5.569, 7.983, 4.263], [3.646, 3.565, 10.578], [2.897, 7.374, 2.929], [9.215, 5.7, 10.085], [6.182, 3.95, 8.404], [0.611, 4.313, 8.559], [2.45, 1.276, 5.924], [6.985, 1.271, 9.111], [0.302, 6.689, 2.966], [6.067, 5.213, 3.052], [8.136, 8.527, 3.405], [8.174, 8.572, 6.155], [2.415, 9.74, 7.864], [3.724, 4.563, 2.199], [7.27, 9.385, 8.694], [3.318, 10.091, 1.682], [6.555, 4.343, 0.244], [2.952, 9.575, 4.318], [7.021, 10.17, 1.113], [0.927, 4.092, 2.936], [4.935, 1.521, 0.926], [9.851, 0.373, 8.792], [7.636, 0.512, 6.26], [1.65, 9.795, 10.465], [8.657, 8.33, 0.476], [0.294, 7.299, 0.242], [2.182, 1.714, 0.758], [6.199, 2.619, 3.255], [4.638, 9.325, 9.798]], "Sn": [[8.911, 1.604, 10.126], [8.854, 9.743, 2.031], [6.484, 0.979, 2.168], [1.291, 8.209, 3.837], [7.019, 6.907, 3.265], [4.344, 8.79, 2.796], [1.607, 3.169, 10.038], [8.782, 10.022, 7.426]]}}, "structure_relaxed_by_dft": {"cubic_cell_side_angstrom": 10.757, "positions_angstrom": {"Ga": [[10.61, 2.817, 2.037], [7.42, 5.045, 5.952], [0.309, 5.82, 9.65], [9.488, 6.681, 0.905], [3.591, 2.759, 1.617], [7.646, 4.979, 9.311]], "In": [[9.867, 3.779, 7.234], [6.554, 8.439, 10.465], [1.624, 2.726, 4.496], [4.681, 4.027, 4.285], [5.034, 5.696, 7.857], [6.866, 2.3, 7.151], [3.443, 0.205, 10.438], [5.603, 2.662, 10.011], [4.156, 0.727, 4.814], [0.954, 0.458, 7.257], [7.446, 3.865, 2.117], [4.903, 5.647, 0.611], [9.351, 1.407, 4.753], [10.443, 9.138, 10.024], [1.236, 0.014, 1.677], [2.72, 8.075, 9.344], [1.972, 5.666, 6.839], [5.566, 10.401, 8.199], [3.183, 8.785, 6.24], [3.409, 2.616, 7.319], [6.834, 9.559, 4.922], [10.029, 5.156, 3.899], [9.665, 7.116, 6.645], [1.999, 5.844, 1.756]], "O": [[3.313, 4.525, 8.059], [8.163, 3.313, 5.879], [8.162, 0.397, 3.355], [10.203, 10.534, 5.987], [3.229, 6.724, 0.118], [7.745, 2.051, 0.934], [8.472, 5.811, 2.138], [2.796, 4.265, 5.385], [3.435, 2.21, 3.449], [9.848, 10.756, 0.619], [9.18, 3.286, 3.197], [0.403, 1.391, 3.144], [10.474, 2.576, 0.213], [1.061, 4.777, 0.293], [1.257, 7.68, 5.703], [5.015, 9.99, 6.224], [4.389, 1.294, 8.786], [6.191, 6.465, 9.526], [8.329, 5.588, 7.516], [5.445, 10.475, 3.473], [0.052, 9.419, 2.75], [9.925, 8.519, 8.152], [5.63, 5.237, 5.876], [0.024, 2.45, 5.898], [1.196, 6.858, 8.416], [3.684, 7.203, 7.443], [5.07, 2.33, 5.979], [10.683, 5.368, 5.964], [1.815, 1.814, 8.608], [8.303, 6.105, 4.745], [8.663, 3.219, 8.866], [5.699, 7.55, 1.573], [5.52, 7.922, 4.251], [3.666, 3.573, 10.543], [2.845, 7.344, 2.956], [9.201, 5.681, 10.103], [6.179, 3.951, 8.369], [0.642, 4.278, 8.529], [2.463, 1.274, 5.931], [6.995, 1.257, 9.069], [0.238, 6.685, 2.886], [6.07, 5.16, 3.102], [8.073, 8.511, 3.388], [8.146, 8.49, 6.142], [2.336, 9.721, 7.855], [3.727, 4.573, 2.204], [7.263, 9.347, 8.679], [3.304, 10.043, 1.67], [6.548, 4.348, 0.247], [2.884, 9.545, 4.3], [6.967, 10.113, 1.092], [0.938, 4.079, 2.939], [4.903, 1.497, 0.914], [9.829, 0.413, 8.7], [7.58, 0.491, 6.233], [1.63, 9.792, 10.444], [8.644, 8.288, 0.492], [0.346, 7.303, 0.214], [2.169, 1.737, 0.786], [6.152, 2.593, 3.235], [4.607, 9.279, 9.743]], "Sn": [[8.888, 1.592, 10.087], [8.803, 9.719, 2.011], [6.445, 0.957, 2.158], [1.218, 8.201, 3.807], [6.989, 6.868, 3.254], [4.315, 8.739, 2.784], [1.613, 3.167, 10.023], [8.748, 9.967, 7.382]]}}, "run_times": ["r²SCAN response to a field in our DFT code, 4 runs (99 to 104 atoms): 28 to 37 s each on one H100."]}